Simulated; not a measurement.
{"formula": "Ba3As2", "space_group": "P-3m1", "property": "electric field gradients and quadrupole couplings", "method": {"name": "r²SCAN+rVV10", "program": "dft", "known_error": "In our tests on 74 crystals, 83 quadrupole couplings of various elements lay typically 10% from the measured ones, and within 25% four times in five, though small ones can be far off."}, "notes": ["The gradients are for atoms at rest. Vzz is the tensor's principal value of largest size. A coupling is the size of eQVzz/h, for the isotope's tabulated quadrupole moment Q (Stone, IAEA, INDC(NDS)-0833, 2021). A site's number counts its element's sites in the structure's order."], "caution": "The crystal's structure or ground state is in some doubt; see the notes after the results.", "values": {"sites": {"Ba1": {"Vzz_1e21_V_per_m2": 8.52, "asymmetry": 0.0, "isotope": "137Ba", "quadrupole_coupling_size_MHz": 48.6, "highest_NQR_line_MHz": 24.3}, "Ba2": {"Vzz_1e21_V_per_m2": -2.54, "asymmetry": 0.0, "isotope": "137Ba", "quadrupole_coupling_size_MHz": 14.5, "highest_NQR_line_MHz": 7.25}, "As": {"Vzz_1e21_V_per_m2": 0.23, "asymmetry": 0.0, "Vzz_axis": "along c (towards a neighbouring Ba)", "isotope": "75As", "quadrupole_coupling_size_MHz": 1.76, "highest_NQR_line_MHz": 0.88}}}, "structure": {"cell": {"a": 5.563, "c": 6.985}, "sites": [["Ba", "1a", 0, 0, 0], ["Ba", "2d", "1/3", "2/3", 0.3026], ["As", "2d", "1/3", "2/3", 0.7849]], "relaxed_in": "r²SCAN+rVV10", "starting_structure": "a calculated one from the Alexandria database"}, "ground_state": {"method": "r²SCAN+rVV10", "program": "dft", "energy_above_hull_meV_per_atom": 25, "magnetic_order": "none"}, "notes_on_the_results": {"notes": ["By Löwdin's projections, As's p orbital along the axis of Vzz holds 1.35 electrons, and the two across it 1.34 each on average. These counts move charge from anions to cations, so they compare only between sites with like neighbours, and to about 0.03 electron. In our tests an imbalance of under 0.2 electron followed the gradient poorly.", "The remaining notes are on the crystal's structure and ground state.", "The crystal lies 25 meV per atom above another structure of this formula, one built by analogy with a form of Ba₃P₂, in space group I-42d.", "In r²SCAN+rVV10, a gap as narrow as this crystal's is often half the real one, or less."]}, "run_times": {"this_property": ["r²SCAN+rVV10 single point with electric field gradients (5 atoms, 288 k-points): 11 s on 4 vCPUs (AMD EPYC).", "r²SCAN+rVV10 single point (5 atoms, 288 k-points): 9 s on 4 vCPUs (AMD EPYC).", "Together these used 80 vCPU-seconds."]}}